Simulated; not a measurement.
{"formula": "Ce2Np2S7", "space_group": "Imm2", "property": "Bader charges", "method": {"name": "r²SCAN, with Bader's analysis of the density", "program": "our DFT code", "known_error": "In our tests on over 100 crystals, our DFT code's and VASP's mean charges of an element differed by 0.01 e in the median, and by about 0.3 e at most, in perchlorates, where our DFT code's match a calculation with all the electrons."}, "notes": ["Sites are numbered by element in the order of the structure's list, and are given only where an element's atoms differ by 0.05 e or more.", "A Bader charge is not an oxidation state: in a salt it's usually smaller, and in an alloy it also counts how the atoms share the space.", "Our own script averages the atoms' charges, and gives any maximum of the density on a bond between two like atoms of a non-metal or metalloid to those atoms.", "Electrons between the atoms, as in an electride, count as an atom's unless the density has a maximum there.", "The values leave out spin–orbit coupling.", "The remaining notes are on the crystal's structure and ground state.", "r²SCAN leaves the 4f electron of trivalent Ce at the Fermi level, which can make an insulator a metal. A partly filled 4f shell has several states in r²SCAN, and a calculation can end in one that is up to 0.1 eV per atom above the lowest.", "A partly filled 5f shell has several states in r²SCAN, and a calculation can end in one that is up to 0.1 eV per atom above the lowest, with another gap and another ranking of the magnetic orders.", "The ground state's moments on neptunium are the spins alone, without the orbital moments that spin–orbit coupling brings. The real moments on neptunium, and their order, may be quite different, or they may vanish.", "r²SCAN puts the filled 5f levels of neptunium too high and the empty ones too low, which can close a gap, and then makes its magnetic order unreliable.", "r²SCAN can give a metal moments that are too large, or that the real one lacks, and can choose the wrong order."], "caution": "The crystal's structure or ground state is in some doubt; see the notes after the results.", "values": {"mean_charges_e": {"Ce": 1.94, "Np": 2.0, "S": -1.12}, "charges_of_unlike_sites_e": {"S1": -1.09, "S2": -1.15, "S3": -1.09, "S4": -1.15}, "mean_basin_volumes_Å3": {"Ce": 18.9, "Np": 19.2, "S": 24.4}}, "structure": {"cell": {"a": 4.063, "b": 14.102, "c": 8.636}, "sites": [["Ce", "4d", 0, 0.2428, 0], ["Np", "2a", 0, 0, 0.2518], ["Np", "2b", 0, 0.5, 0.2114], ["S", "2a", 0, 0, 0.9339], ["S", "4d", 0, 0.1075, 0.5302], ["S", "4d", 0, 0.316, 0.3068], ["S", "4d", 0, 0.369, 0.7047]], "relaxed_in": "r²SCAN", "starting_structure": "a calculated one from the Alexandria database"}, "ground_state": {"method": "r²SCAN", "program": "our DFT code", "energy_above_hull_meV_per_atom": 42, "magnetic_order": "ferromagnetic", "kind_of_order_is_decided_in_this_method": false}, "notes_on_the_results": {"notes": ["The remaining notes are on the crystal's structure and ground state.", "The magnetic order is undecided, since the lowest states are too close to rank with confidence.", "Relaxing the crystal in its magnetic order failed or led to another order, so its structure is not its own minimum.", "A distortion to a lower symmetry strains the crystal by up to 0.3% and shifts atoms by up to 0.03 Å, which is averaged out in the structure that is given."]}, "run_times": {"this_property": ["Our DFT code, r²SCAN single point with Bader charges (22 atoms, 288 k-points, spin-polarised): 20 min on 16 vCPUs (Intel Xeon)."]}}